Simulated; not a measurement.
{"formula": "Ga3AlAs4", "space_group": "P-43m", "property": "thermal expansion", "method": {"name": "the quasi-harmonic approximation to first order (Grüneisen's relation), by finite displacements in r²SCAN", "program": "The DFT code for the forces and stresses, with our own scripts for the phonons and their sums", "known_error": "In our test of r²SCAN on 31 insulators without moments, mostly simple and all bonded in three dimensions, the mean coefficient near 300 K was typically 9% from the measured one, and nine in ten were within 20%."}, "notes": ["The phonons are frozen waves at 5 special wavevectors, in supercells of up to 32 atoms, with the crystal pulled and pushed by up to 0.8%.", "The modes and the stiffness are kept as at 0 K, so above 300 K a real crystal's coefficient usually rises further than these do.", "The full quasi-harmonic approximation, which lets the crystal soften as it swells and here, as a simplification, takes each frequency as a straight line in the strain, tends to overshoot in insulators.", "The listed modes are at the volume of 0 K, and their Grüneisen parameters are for pressure from all sides. A single mode's is less sure than a group's, above all at a low frequency.", "Left out are defects, melting and other changes of phase, and any anharmonicity beyond the modes' shift with strain.", "A mean coefficient is over the directions, and at one temperature unless a range is named. The bulk moduli are Reuss's bound. Those at 0 and 300 K are the static lattice's at those temperatures' volumes, so they have only the softening that comes from swelling. The modes are grouped by frequency, and their Grüneisen parameters are weighted by heat capacity. Those, the thermal pressures and any compliances are at the volume of 0 K with zero-point motion, and the mean coefficient is the thermal pressure over three times the modulus there.", "Wavevectors q are in the reciprocal axes of the conventional cell.", "The remaining notes are on the crystal's structure and ground state.", "The gap in r²SCAN is typically 20 to 30% too narrow, by our tests."], "structure": {"cell": {"a": 5.671}, "sites": [["Ga", "3c", 0, 0.5, 0.5], ["Al", "1a", 0, 0, 0], ["As", "4e", 0.2498, 0.2498, 0.2498]], "relaxed_in": "r²SCAN", "starting_structure": "an ordered model of a disordered alloy, made by putting other elements into a structure from the Materials Project or the Crystallography Open Database and relaxing it with the learned potential PET-OMat"}, "values": {"mean_linear_expansion_at_300_K_1e-6_per_K": 6.0, "mean_linear_expansion_by_temperature_1e-6_per_K": {"100 K": 2.4, "200 K": 5.1, "300 K": 6.0, "400 K": 6.4, "500 K": 6.5, "700 K": 6.7, "1000 K": 6.8, "1300 K": 6.8}, "mean_linear_expansion_from_300_to_1000_K_1e-6_per_K": 6.6, "fully_quasi_harmonic_expansion_at_300_K_1e-6_per_K": 6.2, "mean_gruneisen_parameter_at_300_K": 0.78, "mean_frequency_by_third_of_the_modes_cm-1": {"lowest": 88, "middle": 206, "highest": 293}, "gruneisen_parameter_by_third_of_the_modes": {"lowest": -0.1, "middle": 1.2, "highest": 1.4}, "part_of_mean_expansion_by_third_of_the_modes_1e-6_per_K": {"lowest": -0.3, "middle": 3.1, "highest": 3.3}, "thermal_pressure_at_300_K_MPa_per_K": 1.3, "zero_point_swelling_percent_of_volume": 0.39, "volume_at_300_K_Å3_per_atom": 22.95, "density_at_300_K_g_per_cm3": 4.85, "static_bulk_modulus_GPa": 73, "bulk_modulus_at_0_K_GPa": 72, "bulk_modulus_at_300_K_GPa": 71, "heat_capacity_at_constant_pressure_at_300_K_J_per_K_mol_atoms": 23.0, "specific_heat_at_300_K_J_per_g_K": 0.343, "calculated_wavevectors": [{"at": "q = (1/4, 0, 0)", "percent_of_zone": 12.5, "modes_as_cm-1_and_gruneisen_parameter": [[47, 0.3], [47, 0.3], [70, 1.2], [84, -0.7], [84, -0.7], [92, -0.4], [107, -0.4], [107, -0.4], [107, -0.4], [190, 1.2], [204, 1.32], [211, 1.2], [229, 1.2], [229, 1.2], [245, 1.68], [245, 1.68], [252, 1.43], [252, 1.43], [254, 1.58], [254, 1.33], [274, 1.13], [351, 1.35], [351, 1.35], [371, 1.21]]}, {"at": "q = (1/4, 1/4, 0)", "percent_of_zone": 25.0, "modes_as_cm-1_and_gruneisen_parameter": [[49, -0.2], [66, 0.4], [85, -0.7], [93, 0.0], [94, -0.3], [99, -0.3], [101, 0.8], [108, -0.2], [125, 0.0], [181, 1.18], [185, 1.14], [203, 1.23], [223, 1.28], [237, 1.4], [241, 1.49], [246, 1.65], [250, 1.48], [251, 1.4], [257, 1.36], [258, 1.48], [270, 1.21], [348, 1.38], [351, 1.35], [365, 1.26]]}, {"at": "q = (1/2, 1/4, 0)", "percent_of_zone": 25.0, "modes_as_cm-1_and_gruneisen_parameter": [[75, 0.0], [78, -0.1], [86, 0.2], [92, 0.1], [94, -0.1], [100, -0.2], [118, 0.1], [125, 0.2], [139, 1.0], [152, 1.0], [186, 1.14], [187, 1.11], [223, 1.4], [225, 1.36], [245, 1.53], [246, 1.55], [247, 1.53], [249, 1.5], [261, 1.49], [263, 1.36], [268, 1.13], [345, 1.41], [346, 1.39], [365, 1.27]]}, {"at": "q = (1/2, 1/4, 1/4)", "percent_of_zone": 25.0, "modes_as_cm-1_and_gruneisen_parameter": [[68, -0.5], [73, -0.5], [81, 0.1], [82, 0.0], [87, -0.3], [93, -0.3], [105, 0.1], [116, 0.1], [161, 1.0], [169, 1.0], [190, 0.93], [190, 0.85], [228, 1.47], [229, 1.48], [246, 1.52], [247, 1.49], [249, 1.55], [250, 1.48], [260, 1.46], [260, 1.32], [262, 1.2], [349, 1.38], [350, 1.37], [362, 1.28]]}, {"at": "q = (1/2, 1/2, 1/4)", "percent_of_zone": 12.5, "modes_as_cm-1_and_gruneisen_parameter": [[69, -0.8], [72, -0.6], [75, -0.6], [75, -0.6], [85, 0.0], [89, -0.2], [89, -0.2], [98, 0.0], [182, 0.91], [188, 0.91], [188, 0.91], [194, 0.71], [235, 1.54], [237, 1.42], [241, 1.46], [241, 1.46], [249, 1.49], [251, 1.48], [258, 1.39], [260, 1.37], [260, 1.37], [351, 1.36], [351, 1.36], [362, 1.29]]}]}, "ground_state": {"method": "r²SCAN", "program": "dft", "energy_above_hull_meV_per_atom": 3, "magnetic_order": "none"}, "notes_on_the_results": {"notes": ["As a check, a set that samples the zone more coarsely (2 special wavevectors, in supercells of up to 32 atoms) gives a mean coefficient of 6.0 × 10⁻⁶/K and a mean Grüneisen parameter of 0.78. Both sets were chosen by the learned potentials PET-OMAD and PET-MAD, which give 5.3 and 6.1 × 10⁻⁶/K for the mean coefficient, on structures that the potentials relaxed and DFT didn't.", "In the coarser set of wavevectors, the Grüneisen parameters of the groups of modes differ by up to 0.02, and their mean frequencies by up to 1%.", "Modes with a negative Grüneisen parameter cancel 9% of what the rest adds to the mean coefficient. In the coarser set that share is 9%.", "In DFT the crystal has no imaginary mode at the wavevectors that were calculated for these numbers, near the volume that zero-point motion gives it. It is stable throughout the zone in the learned potentials PET-OMAD, PET-MAD and PET-OMat, on structures that the potentials relaxed and DFT didn't.", "A separate calculation of its harmonic spectrum, by frozen waves, found no imaginary mode at its own wavevectors."]}, "run_times": {"this_property": ["The learned potential PET-OMAD, relaxation, and quasi-harmonic phonons in supercells (8-atom unit cell): 36 s on 4 vCPUs (AMD EPYC).", "The learned potential PET-MAD, relaxation, and quasi-harmonic phonons in supercells (8-atom unit cell): 46 s on 4 vCPUs (Intel Xeon).", "The learned potential PET-OMat, relaxation, and quasi-harmonic phonons in supercells (8-atom unit cell): 32 s on 4 vCPUs (Intel Xeon).", "r²SCAN single point, 8 runs (8 atoms, 128 k-points): 5 to 11 s each on 4 vCPUs (AMD EPYC), summing to 71 s.", "r²SCAN single point, 58 runs (32 atoms): from 20 s (32 k-points) to 50 s (48 k-points) on 16 vCPUs (AMD EPYC), summing to 31 min.", "Together these used 8.4 vCPU-hours."]}}